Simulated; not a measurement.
{"material": "Mg2Ni3P", "structure_type": "space group R-3m", "space_group": "R-3m (166)", "method": "Plane-wave PAW DFT, on a perfect, fully ordered crystal. r²SCAN, PBEsol and RPBE each relaxed it at 0 K within its space group, and searched its primitive cell for a lower electronic or magnetic state. Each keeps its own lattice. The main method is r²SCAN, whose lattice and moments any further method takes, with no such search. Spin–orbit coupling is left out unless it's named. The linearised Boltzmann equation was solved with harmonic phonons and their couplings from density-functional perturbation theory. It leaves out thermal expansion, anharmonicity, defects, and scattering by other electrons or by spins. A mean resistivity is that of the mean conductivity. A mean free path is the Fermi surface's ρλ over the resistivity, unless it's weighted by the current.", "lab_check": "This method missed its lab check. At room temperature the main method differed from the measured phonon-limited resistivities of 10 compounds by a factor of 1.6 on average (7 too low). Studies of one compound can differ by 70%. It differed from 16 less certain values, most of which include defects' resistance, by a factor of 1.9 on average (15 too low).", "conventional_cell_by_method": {"r²SCAN": {"a_A": 4.9318, "c_A": 10.7685}, "PBEsol": {"a_A": 4.9225, "c_A": 10.7452}, "RPBE": {"a_A": 5.0384, "c_A": 10.9514}}, "primitive_cell_in_r²SCAN": {"vectors_A": [[2.4659, 1.4237, 3.5895], [-2.4659, 1.4237, 3.5895], [0.0, -2.8474, 3.5895]], "fractional_sites": [["Mg", 0.3742, 0.3742, 0.3742], ["Mg", 0.6258, 0.6258, 0.6258], ["Ni", 0.0, 0.0, 0.5], ["Ni", 0.5, 0.0, 0.0], ["Ni", 0.0, 0.5, 0.0], ["P", 0.0, 0.0, 0.0]]}, "by_method": {"r²SCAN": {"resistivity_uohm_cm": {"295 K": {"along a": 25.5, "along c": 9.34, "mean": 16.2}, "373 K": {"along a": 33.3, "along c": 12.2, "mean": 21.1}, "673 K": {"along a": 61.1, "along c": 22.5, "mean": 38.9}}, "at_295_K": {"mean_free_path_nm": {"along a": 6.51, "along c": 6.4}, "current_weighted_mean_free_path_nm": {"along a": 7.63, "along c": 6.97}}, "on_the_0_K_Fermi_surface": {"electron_phonon_coupling": 0.345, "transport_coupling": {"along a": 0.355, "along c": 0.444}, "log_mean_phonon_meV": 23.0, "squared_plasma_energy_eV2": {"along a": 13.5, "along c": 49.5}}}, "PBEsol": {"resistivity_uohm_cm": {"295 K": {"along a": 24.7, "along c": 8.8, "mean": 15.4}, "373 K": {"along a": 32.2, "along c": 11.5, "mean": 20.1}, "673 K": {"along a": 59.4, "along c": 21.4, "mean": 37.3}}, "at_295_K": {"mean_free_path_nm": {"along a": 6.52, "along c": 6.74}, "current_weighted_mean_free_path_nm": {"along a": 7.62, "along c": 7.25}}, "on_the_0_K_Fermi_surface": {"electron_phonon_coupling": 0.325, "transport_coupling": {"along a": 0.335, "along c": 0.408}, "log_mean_phonon_meV": 23.0, "squared_plasma_energy_eV2": {"along a": 13.3, "along c": 48.4}}}, "RPBE": {"resistivity_uohm_cm": {"295 K": {"along a": 29.6, "along c": 11.0, "mean": 18.9}, "373 K": {"along a": 38.3, "along c": 14.2, "mean": 24.5}, "673 K": {"along a": 69.5, "along c": 26.1, "mean": 44.7}}, "at_295_K": {"mean_free_path_nm": {"along a": 5.52, "along c": 5.68}, "current_weighted_mean_free_path_nm": {"along a": 6.48, "along c": 6.11}}, "on_the_0_K_Fermi_surface": {"electron_phonon_coupling": 0.363, "transport_coupling": {"along a": 0.375, "along c": 0.46}, "log_mean_phonon_meV": 20.9, "squared_plasma_energy_eV2": {"along a": 12.6, "along c": 44.2}}}}, "mean_resistivity_at_295_K": {"range_across_methods_as_percent_of_their_mean": 21.0, "over_copper's_in_the_same_functional": {"r²SCAN": 9.76, "PBEsol": 9.51, "RPBE": 10.1}}, "convergence_in_r²SCAN_at_295_K": {"meshes": {"electrons": [16, 16, 16], "phonons": [4, 4, 4], "scattering": [16, 16, 16]}, "compared_with": "only a scattering mesh of half the divisions", "largest_change_of_the_resistivity_along_an_axis_percent": 0.1}, "run_times": ["r²SCAN relaxation of the crystal, with a search for lower electronic states, in the DFT code (6 atoms): 97 s on 32 vCPUs (Intel Xeon).", "PBEsol relaxation of the crystal, with a search for lower electronic states, in the DFT code (6 atoms): 125 s on 32 vCPUs (Intel Xeon).", "RPBE relaxation of the crystal, with a search for lower electronic states, in the DFT code (6 atoms): 70 s on 32 vCPUs (Intel Xeon).", "r²SCAN phonons and phonon-limited resistivity, in the DFT code, 2 runs (6 atoms): 1,040 to 1,433 s each on 32 vCPUs (AMD EPYC).", "PBEsol phonons and phonon-limited resistivity, in the DFT code, 2 runs (6 atoms): 594 to 677 s each on 32 vCPUs (AMD EPYC).", "RPBE phonons and phonon-limited resistivity, in the DFT code, 2 runs (6 atoms): 539 to 990 s each on 32 vCPUs (AMD EPYC)."]}